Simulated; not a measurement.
{"formula": "Ba3IrO6", "space_group": "P4/mnc", "property": "lattice thermal conductivity", "of": {"temperature_K": 300}, "method": {"name": "harmonic phonons by finite displacements in r²SCAN", "program": "Our DFT code for the forces and phonopy 4.13 for the interpolation, with our own scripts for the force constants and sums", "known_error": "In our tests of r²SCAN, 11 of 136 crystals with a measured structure had an imaginary mode, and in 7 crystals whose lowest mode was at 20i to 73i cm⁻¹, VASP's lay within 9 cm⁻¹ of it."}, "notes": ["Its magnetic state has less symmetry than its space group, as has any distortion that comes with it, which can split modes, and where it makes two kinds of one named point, the softer is listed.", "The values leave out spin–orbit coupling.", "The remaining notes are on the crystal's structure and ground state.", "The magnetic orders were compared without spin–orbit coupling, which is strong on Ir, and can change which is lowest.", "r²SCAN can choose the wrong magnetic order, or give one to a crystal that really has none."], "caution": "Some of these results are doubtful; see the notes after them.", "structure": {"cell": {"a": 6.134, "c": 8.931}, "sites": [["Ba", "2a", 0, 0, 0], ["Ba", "4d", 0, 0.5, 0.25], ["Ir", "2b", 0, 0, 0.5], ["O", "4e", 0, 0, 0.2821], ["O", "8h", 0.2229, 0.3521, 0]], "relaxed_in": "r²SCAN", "starting_structure": "a calculated one from the Alexandria database"}, "values": {"conductivity_W_per_m_K": null}, "ground_state": {"method": "r²SCAN", "program": "our DFT code", "energy_above_hull_meV_per_atom": 17, "magnetic_order": "antiferromagnetic"}, "notes_on_the_results": {"notes": ["No conductivity was calculated, since the Boltzmann equation needs every phonon to be real.", "There are imaginary modes at 4 of the 6 wavevectors that were calculated. The lowest calculated mode is 78i cm⁻¹ at Γ. It has 77% of its kinetic energy on O and 23% on Ba. O moves furthest. So the crystal would distort at 0 K, unless zero-point motion prevents it. Heat can make such a structure stable, which harmonic phonons can't show.", "The remaining notes are on the crystal's structure and ground state.", "The crystal lies 17 meV per atom above another structure of this formula, one from OQMD in space group C2/m.", "Without a U, the gap in r²SCAN of a compound with moments on an open d shell can be several times too narrow."]}, "run_times": {"this_property": ["Our DFT code, r²SCAN single point, 88 runs (spin-polarised): from 60 s (40 atoms, 128 k-points) to 8.8 min (80 atoms, 4×4×4 k-mesh) on 16 vCPUs, summing to 4.6 h.", "Our DFT code, PBEsol+U single point, 3 runs (40 atoms, spin-polarised): from 14 s (3×3×3 k-mesh) to 37 s (128 k-points) on 16 vCPUs (AMD EPYC), summing to 79 s.", "Our DFT code, PBEsol+U relaxation (40 atoms, 36 k-points, spin-polarised, 5 steps): 27 s on 16 vCPUs (AMD EPYC).", "Our DFT code, PBEsol+U single point with band energies, 3 runs (40 atoms, 54 k-points, spin-polarised): from 23 s (bands at 7 k-points) to 83 s (bands at 73 k-points) on 16 vCPUs (AMD EPYC), summing to 2.5 min.", "Our DFT code, PBEsol+U DFPT permittivity and Born charges with their ground state (40 atoms, 54 k-points, 96-point k-mesh for the field's response in a reduced basis, spin-polarised): 12 min on 32 vCPUs (AMD EPYC).", "phonopy, phonon spectrum and thermal properties from given force constants (20 atoms): 3 s on 4 vCPUs (AMD EPYC).", "phonopy, phonon density of states from given force constants (20 atoms): 2 s on 4 vCPUs (AMD EPYC).", "Together these used 81 vCPU-hours."]}}